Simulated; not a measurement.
{"formula": "TlAg2RuBr8", "space_group": "P2/m", "property": "band gap", "method": {"name": "HSE06, without phonons or spin–orbit coupling", "program": "dft", "known_error": "In our one test on a magnet of a 4d or 5d metal HSE06's gap was about 2 eV wider than the measured one, and in 44 magnetic insulators of 3d metals it missed by 0.7 eV on average."}, "notes": ["Whether the gap is direct is judged in the zone of the magnetic cell, which is twice as large as the crystal's primitive cell and folds its bands.", "Spin–orbit coupling, which is left out, may narrow or close this gap.", "In our tests on 202 insulators with thallium, it took 0.15 eV off the gap in the median, and up to 1.0.", "HSE06 with spin–orbit coupling isn't set up here for magnets.", "An atomic sphere holds only a third to three quarters of a 4d or 5d ion's spin.", "The remaining notes are on the crystal's structure and ground state.", "Without a U, r²SCAN+rVV10 can turn an insulating oxide or halide with moments into a metal.", "The magnetic orders were compared without spin–orbit coupling, which is strong on Ru, and can change which is lowest.", "r²SCAN+rVV10 can give a metal moments that are too large, or that the real one lacks, and can choose the wrong order."], "caution": "Some of these results are doubtful; see the notes after them.", "values": {"band_gap_eV": 0.98, "gap_type": "indirect", "least_direct_gap_eV": 1.02, "band_gap_with_spin_orbit_eV": null, "sizes_of_the_largest_moments_within_atomic_spheres_μB": {"Ru": 0.75}}, "structure": {"cell": {"a": 6.414, "b": 7.93, "c": 6.994, "beta": 111.63}, "sites": [["Tl", "1a", 0, 0, 0], ["Ag", "2k", 0, 0.2492, 0.5], ["Ru", "1b", 0, 0.5, 0], ["Br", "2m", 0.2577, 0, 0.7482], ["Br", "2n", 0.2221, 0.5, 0.7757], ["Br", "4o", 0.2533, 0.2774, 0.2202]], "relaxed_in": "r²SCAN+rVV10", "starting_structure": "a calculated one from the Alexandria database"}, "ground_state": {"method": "r²SCAN+rVV10", "program": "dft", "energy_above_hull_meV_per_atom": 1, "band_gap_eV": 0.0, "band_gap_with_spin_orbit_eV": 0.0, "magnetic_order": "antiferromagnetic"}, "notes_on_the_results": {"notes": ["HSE06's state is the lower of two that were found with the d or f orbitals filled differently, by 19 meV per atom.", "The structure was relaxed as a metal's, since r²SCAN+rVV10 leaves it no gap."]}, "run_times": {"this_property": ["HSE06 single point with band energies (24 atoms, 24 k-points, bands at 12 k-points, spin-polarised): 23 min on 32 vCPUs (Intel Xeon).", "PBEsol+U single point, 6 runs (24 atoms, 9 k-points, spin-polarised): 27 to 52 s each on 4 vCPUs (Intel Xeon), summing to 3.7 min.", "PBEsol+U search for the lowest filling of the orbitals (24 atoms, 9 k-points, spin-polarised, light settings): 25 min on 4 vCPUs (Intel Xeon).", "HSE06 single point with band energies, 2 runs (24 atoms, 24 k-points, spin-polarised): 1.9 min (bands at 12 k-points) and 3.5 min (bands at 7 k-points) on 32 vCPUs.", "Together these used 17 vCPU-hours."]}}